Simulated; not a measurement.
{"formula": "TlBr", "space_group": "Pm-3m", "property": "the elastic constants, and the bulk, shear and Young's moduli", "method": {"name": "small strains, starting from the crystal as relaxed in PBE", "program": "our DFT code", "run_in": "PBE", "as_run": ["Our DFT code strained the relaxed crystal, in PBE."], "in_general": "The cell is strained slightly along each independent direction, its atoms are relaxed, and the elastic constants are read from the stresses, in the ground state's own method and magnetic order. The moduli are Hill's means for a dense polycrystal at 0 K. They say how a perfect crystal gives at first, and nothing of when it yields or breaks. Our DFT code, VASP or ABINIT gives the forces and stresses, and our own scripts fit the constants to them. Outside our DFT code they also relax the atoms, and they correct VASP's stress for its cutoff."}, "notes": ["Our DFT code strained the relaxed crystal, in PBE."], "structure": {"cell": {"a": 4.053}, "sites": [["Tl", "1a", 0, 0, 0], ["Br", "1b", 0.5, 0.5, 0.5]], "relaxed_in": "PBE", "starting_structure": "a measured one from the Crystallography Open Database"}, "values": {"bulk_modulus_in_GPa": 20, "shear_modulus_in_GPa": 7, "Young's_modulus_in_GPa": 20}, "notes_on_the_results": {"notes": ["Elastic constants in GPa (atoms relaxed under strains of about 1%): C₁₁ = 35.8, C₁₂ = 11.8, C₄₄ = 5.4.", "A polycrystal, by Hill's mean: bulk modulus 19.8 GPa, shear modulus 7.5 GPa, Young's modulus 20.0 GPa, Poisson's ratio 0.33."]}, "run_times": {"this_calculation": ["Our DFT code, PBE relaxation in a fixed cell for the elastic constants, 2 runs (2 atoms, 256 k-points, 1 step): 1 s each on 4 vCPUs (Intel Xeon)."]}}